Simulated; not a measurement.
{"formula": "RbLiTiI6", "space_group": "P312", "property": "electric field gradients and quadrupole couplings", "method": {"name": "r²SCAN+rVV10", "program": "dft", "known_error": "In our tests on 74 crystals, 83 quadrupole couplings of various elements lay typically 10% from the measured ones, and within 25% four times in five, though small ones can be far off."}, "notes": ["The gradients are for atoms at rest. Vzz is the tensor's principal value of largest size. A coupling is the size of eQVzz/h, for the isotope's tabulated quadrupole moment Q (Stone, IAEA, INDC(NDS)-0833, 2021).", "Spin–orbit coupling is left out, which can move the gradients at and beside I. In our tests it moved some heavy elements' by next to nothing, and Bi's in Bi₂Se₃ by over half.", "The remaining notes are on the crystal's structure and ground state.", "The gap of a halide in r²SCAN+rVV10 is typically 25 to 35% too narrow, by our tests.", "With spin–orbit coupling a gap in r²SCAN+rVV10 is usually too narrow, so it needn't be nearer the real one than the gap without."], "values": {"sites": {"Rb": {"Vzz_1e21_V_per_m2": -1.95, "asymmetry": 0.0, "isotope": "87Rb", "quadrupole_coupling_size_MHz": 6.29, "highest_NQR_line_MHz": 3.15}, "Li": {"Vzz_1e21_V_per_m2": 0.0}, "Ti": {"Vzz_1e21_V_per_m2": -0.21, "asymmetry": 0.0, "isotope": "49Ti", "quadrupole_coupling_size_MHz": 1.26, "highest_NQR_line_MHz": 0.269}, "I": {"Vzz_1e21_V_per_m2": 31.1, "asymmetry": 0.01, "Vzz_axis": "towards a neighbouring Ti", "isotope": "127I", "quadrupole_coupling_size_MHz": 518, "highest_NQR_line_MHz": 155}}}, "structure": {"cell": {"a": 7.375, "c": 7.851}, "sites": [["Rb", "1a", 0, 0, 0], ["Li", "1d", "1/3", "2/3", 0.5], ["Ti", "1f", "2/3", "1/3", 0.5], ["I", "6l", 0.3761, 0.0169, 0.7041]], "relaxed_in": "r²SCAN+rVV10", "starting_structure": "a calculated one from the Alexandria database"}, "ground_state": {"method": "r²SCAN+rVV10", "program": "dft", "energy_above_hull_meV_per_atom": 60, "magnetic_order": "none"}, "notes_on_the_results": {"notes": ["Among the atoms of I, Vzz lies along 6 different directions.", "By Löwdin's projections, I's p orbital along the axis of Vzz holds 1.66 electrons, and the two across it 1.88 each on average. These counts move charge from anions to cations, so they compare only between sites with like neighbours, and to about 0.03 electron. In our tests such counts followed large changes of a gradient, but not always those of about 10%.", "At Li, Vzz is under 0.005 in size, and is counted as zero."]}, "run_times": {"this_property": ["r²SCAN+rVV10 single point with electric field gradients (9 atoms, 5×5×5 k-mesh): 53 s on 4 vCPUs (Intel Xeon).", "r²SCAN+rVV10 single point (9 atoms, 5×5×5 k-mesh): 67 s on 4 vCPUs (Intel Xeon).", "Together these used 8.0 vCPU-minutes."]}}